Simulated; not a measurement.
{"material": "amorphous SiO₂/largely crystalline HfO₂ with an oxide layer of Ca, at 3.6×10¹⁴ cations/cm²", "family": "thinner and thicker dipole layers between amorphous silica and largely crystalline hafnia", "design": {"dopant": "Ca", "codopant": null, "share": 50, "cations": 4}, "added_cations_1e14_per_cm2": {"Ca": 3.63}, "method": "Learned potentials made this structure. NEP89 quenched the two films, and PET-MAD relaxed them, and then, with every mass set to 25 u, melted the middle of the stack at 5000 K, held it at 3200 K for 4.5 ps, cooled it to 1400 K in 9 ps and then to 100 K, and relaxed it. r²SCAN at 500 eV (PAW, Γ point, dipole correction) then relaxed it for up to 12 steps, towards 0.12 eV/Å. Atoms tagged 0 stayed where the potentials put them, and those tagged 2 moved as one body. The undoped stacks' and crystalline oxides' values were calculated beforehand in the DFT code, with the same PAW files. A threshold shift is the vacuum step of a blank, which is the same stack with a layer of HfO₂, less this stack's. The blank's layer has as many cations as this one. What HSE06 adds to the blank is taken from a blank with eight. No cell was tested for whether bonds still join the silica to the hafnia.", "check_against_measurements": "At this dose the method failed its check. With La, Al and Y, mean shifts from the blank were 0.165 V off, where predicting no shift gives 0.166, though the three came out in the measured order. From the stack with no layer, which wasn't the check's zero, they were 0.05 V off. The measured values were interpolated or scaled from other doses, and the other elements and quantities are unchecked at this one. No measured shift was compared for Ca.", "limits": "There is no silicon channel, gate metal or fixed charge, and the layer was put at the interface by hand. The potentials have no explicit long-range electrostatics. PET-MAD's energies favour large dipoles more than r²SCAN's do, so it probably exaggerates differences between layers. The slab's free faces can set its gap. The melt's height is fixed by an assumed volume for each oxide, which the added thickness mostly repeats.", "note": "This is one small glass. Its step scatters from glass to glass by 0.6 to 1.2 V, depending on the layer, so only the mean of many is a prediction. A state's shares are as the DFT code divides it among the atoms, and another division would give other shares.", "zero_of_the_shifts": "The blank only adds HfO₂ to HfO₂, which should shift nothing, yet its vacuum step lies 0.21 ± 0.05 V from that of the stack with no layer, for an unknown cause. So the zero of these shifts is unsure by about that much, and those from the blank were mostly more negative than the measured ones.", "threshold_shift_of_all_cells_V": {"mean": -0.455, "standard_error": 0.08, "cells": 128, "mean_from_the_stack_with_no_layer": -0.241}, "r2SCAN": {"vacuum_step_hafnia_less_silica_eV": -0.821, "slab_gap_eV": 4.323, "highest_filled_state_shares": {"Si": 0.0, "O": 0.95, "Hf": 0.04, "Ca": 0.01}, "lowest_empty_state_shares": {"Si": 0.0, "O": 0.45, "Hf": 0.55, "Ca": 0.0}, "threshold_shift_V": -0.892, "largest_force_left_eV_per_angstrom": 0.107, "dopants": {"Ca": {"effective_coordination_number": 4.48, "oxygen_bond_angstrom": 2.325, "share_of_its_oxygens_on_Si": 0.5, "share_of_its_oxygens_on_Hf": 0.9}}, "Si_O_Si_bridges": 39, "oxygens_on_one_Si": 18, "O_O_bonds": 0}, "structure_from_the_learned_potentials": {"cell_angstrom": [10.5, 10.5, 28.0], "elements": "Si O Si O O O O Si Si Si O Si Si O O O O O Si O O O Si Si O O Si O O Si Si O Si O O O O O Si O O Si O O O O O Si Si O O O O Si Si O O O O O O Si Si O O O O Si O Si O O O Hf Hf O Hf Hf O Hf Hf O O O O O O O O O Hf Hf Hf O O O O O O O Hf Hf Hf Hf O O O O Hf O O O Hf O O Hf O O O O O Hf O O O O O Hf O O O O Hf O Hf Hf Hf Hf O O O O O Hf O Ca Ca Ca O O O Ca", "tags": "11111001000011011001110101010110000100111000010100101100000111001011101122211121121121111122211112121112121211111212221211212212111211111211122111111111", "positions_angstrom": [[7.378, 5.672, 10.019], [10.117, 5.394, 13.967], [2.082, 5.665, 12.127], [2.859, 1.066, 12.416], [7.123, 0.421, 9.801], [4.228, 0.771, 6.214], [3.615, 0.023, 8.568], [10.257, 6.648, 10.327], [8.544, 1.323, 6.33], [1.654, 8.799, 6.834], [7.317, 7.693, 6.311], [6.32, 3.353, 6.366], [9.687, 6.646, 14.848], [5.692, 2.398, 10.548], [10.498, 6.438, 8.755], [6.972, 4.532, 15.072], [9.506, 6.408, 16.445], [3.289, 8.769, 6.665], [4.272, 9.977, 7.184], [8.888, 5.851, 10.606], [0.752, 10.214, 12.26], [9.628, 1.799, 17.622], [1.027, 1.058, 6.045], [6.05, 3.358, 9.317], [3.034, 5.487, 8.231], [2.198, 4.36, 13.081], [7.544, 6.204, 6.954], [10.245, 8.144, 10.867], [8.376, 9.32, 8.194], [3.86, 10.306, 12.261], [9.164, 1.705, 16.046], [3.107, 3.1, 7.34], [0.102, 6.146, 7.175], [7.594, 2.522, 5.781], [7.888, 10.376, 5.914], [7.513, 4.027, 9.7], [9.104, 5.886, 6.647], [1.35, 9.315, 8.376], [1.397, 1.132, 11.752], [9.6, 0.089, 10.298], [0.769, 5.711, 11.183], [2.081, 4.222, 7.875], [1.308, 1.248, 7.651], [0.946, 4.78, 6.868], [2.177, 1.953, 5.267], [0.428, 2.41, 12.059], [8.712, 1.345, 7.974], [6.135, 0.903, 10.954], [7.343, 9.203, 6.914], [6.665, 4.953, 6.373], [4.698, 10.356, 13.666], [1.139, 9.95, 5.787], [4.793, 0.028, 10.964], [3.963, 5.796, 9.5], [8.544, 0.18, 9.098], [5.803, 9.532, 7.306], [6.145, 2.661, 7.844], [0.892, 7.412, 6.526], [7.179, 6.339, 8.532], [6.785, 0.721, 12.433], [1.326, 3.717, 9.181], [9.937, 9.57, 11.56], [2.012, 0.276, 8.762], [4.918, 3.121, 5.529], [3.348, 5.646, 11.081], [10.025, 1.533, 5.685], [1.656, 0.933, 10.165], [6.252, 9.939, 13.357], [6.409, 6.107, 11.197], [3.613, 2.255, 6.04], [5.056, 4.604, 9.342], [1.551, 1.971, 14.574], [2.213, 9.416, 20.884], [9.219, 7.745, 22.014], [0.48, 5.308, 20.406], [0.557, 5.936, 18.486], [9.222, 2.38, 19.841], [0.495, 3.504, 13.939], [9.229, 4.319, 20.912], [4.846, 7.308, 11.788], [5.436, 7.616, 18.22], [7.47, 6.5, 22.142], [5.721, 6.854, 16.446], [7.707, 0.726, 19.54], [5.718, 1.353, 21.588], [10.069, 0.472, 15.443], [0.047, 8.055, 14.694], [4.726, 6.308, 13.661], [2.538, 7.047, 16.106], [4.159, 1.3, 15.968], [3.96, 0.017, 21.421], [7.462, 0.017, 21.433], [5.717, 7.753, 22.008], [3.65, 8.676, 18.471], [3.966, 3.396, 19.361], [8.987, 9.396, 16.985], [2.13, 1.84, 17.774], [3.972, 8.939, 22.724], [0.465, 8.545, 18.364], [9.22, 1.349, 21.604], [0.407, 10.401, 17.592], [2.694, 2.596, 15.99], [3.878, 0.157, 17.612], [3.98, 5.312, 20.404], [3.903, 6.085, 18.5], [2.219, 1.353, 21.586], [7.718, 5.886, 18.49], [2.208, 6.846, 20.208], [9.031, 7.437, 18.217], [3.814, 0.837, 19.582], [5.739, 1.492, 18.023], [7.315, 8.514, 18.595], [2.222, 2.435, 19.804], [5.73, 4.326, 20.901], [1.466, 4.363, 15.667], [0.459, 0.015, 21.431], [5.71, 6.845, 20.202], [3.97, 6.498, 22.145], [8.219, 7.301, 14.44], [0.465, 8.935, 22.733], [4.053, 4.065, 15.604], [7.183, 10.44, 17.71], [7.459, 8.938, 22.733], [4.521, 7.272, 9.727], [2.229, 4.323, 20.903], [0.47, 6.494, 22.151], [7.491, 3.301, 19.378], [7.485, 5.309, 20.404], [0.434, 3.395, 19.341], [5.514, 9.539, 17.179], [7.622, 1.287, 16.121], [5.719, 9.418, 20.872], [6.455, 6.275, 14.772], [2.098, 9.949, 16.675], [3.009, 5.595, 14.862], [8.96, 9.36, 14.752], [5.69, 2.444, 19.824], [2.216, 7.748, 22.013], [2.172, 6.788, 13.271], [6.184, 8.569, 12.494], [0.446, 0.739, 19.534], [9.223, 6.842, 20.206], [9.213, 9.412, 20.887], [2.18, 7.303, 18.139], [3.344, 8.792, 12.173], [2.171, 8.806, 14.488], [10.18, 4.372, 17.159], [5.945, 2.828, 15.996], [8.891, 9.536, 12.748], [9.488, 3.062, 15.28], [7.015, 9.712, 14.732], [10.051, 3.502, 10.175]]}, "structure_after_r2SCAN": {"cell_angstrom": [10.5, 10.5, 28.0], "elements": "Si O Si O O O O Si Si Si O Si Si O O O O O Si O O O Si Si O O Si O O Si Si O Si O O O O O Si O O Si O O O O O Si Si O O O O Si Si O O O O O O Si Si O O O O Si O Si O O O Hf Hf O Hf Hf O Hf Hf O O O O O O O O O Hf Hf Hf O O O O O O O Hf Hf Hf Hf O O O O Hf O O O Hf O O Hf O O O O O Hf O O O O O Hf O O O O Hf O Hf Hf Hf Hf O O O O O Hf O Ca Ca Ca O O O Ca", "tags": "11111001000011011001110101010110000100111000010100101100000111001011101122211121121121111122211112121112121211111212221211212212111211111211122111111111", "positions_angstrom": [[7.413, 5.643, 10.003], [10.287, 5.173, 13.851], [2.144, 5.494, 12.066], [2.932, 0.984, 12.387], [7.15, 0.442, 9.814], [4.228, 0.771, 6.214], [3.615, 0.023, 8.568], [10.3, 6.598, 10.332], [8.544, 1.323, 6.33], [1.654, 8.799, 6.834], [7.317, 7.693, 6.311], [6.32, 3.353, 6.366], [9.87, 6.433, 14.726], [5.772, 2.413, 10.597], [10.498, 6.438, 8.755], [7.128, 4.204, 14.794], [9.779, 6.175, 16.316], [3.289, 8.769, 6.665], [4.272, 9.977, 7.184], [8.91, 5.84, 10.613], [0.816, 10.133, 12.21], [9.867, 1.442, 17.536], [1.027, 1.058, 6.045], [6.097, 3.337, 9.323], [3.034, 5.487, 8.231], [2.293, 4.174, 12.998], [7.544, 6.204, 6.954], [10.328, 8.098, 10.846], [8.376, 9.32, 8.194], [3.922, 10.218, 12.232], [9.403, 1.368, 15.967], [3.107, 3.1, 7.34], [0.102, 6.146, 7.175], [7.594, 2.522, 5.781], [7.888, 10.376, 5.914], [7.572, 4.007, 9.653], [9.104, 5.886, 6.647], [1.35, 9.315, 8.376], [1.463, 1.053, 11.751], [9.628, 0.054, 10.271], [0.807, 5.637, 11.165], [2.081, 4.222, 7.875], [1.308, 1.248, 7.651], [0.946, 4.78, 6.868], [2.177, 1.953, 5.267], [0.477, 2.306, 12.068], [8.712, 1.345, 7.974], [6.174, 0.897, 10.988], [7.343, 9.203, 6.914], [6.665, 4.953, 6.373], [4.785, 10.199, 13.619], [1.139, 9.95, 5.787], [4.84, 0.02, 10.941], [3.998, 5.738, 9.475], [8.544, 0.18, 9.098], [5.803, 9.532, 7.306], [6.145, 2.661, 7.844], [0.892, 7.412, 6.526], [7.179, 6.339, 8.532], [6.836, 0.649, 12.457], [1.322, 3.709, 9.172], [9.991, 9.522, 11.514], [2.012, 0.276, 8.762], [4.918, 3.121, 5.529], [3.397, 5.478, 11.02], [10.025, 1.533, 5.685], [1.674, 0.942, 10.155], [6.337, 9.777, 13.284], [6.422, 5.996, 11.185], [3.613, 2.255, 6.04], [5.099, 4.571, 9.278], [1.725, 1.751, 14.546], [2.513, 8.994, 20.77], [9.519, 7.323, 21.9], [0.78, 4.886, 20.292], [0.846, 5.532, 18.376], [9.518, 1.97, 19.744], [0.638, 3.289, 13.956], [9.529, 3.896, 20.797], [4.855, 7.192, 11.787], [5.631, 7.265, 18.128], [7.77, 6.078, 22.028], [6.03, 6.459, 16.399], [7.97, 0.298, 19.428], [6.017, 0.93, 21.474], [10.312, 0.157, 15.341], [0.173, 7.858, 14.523], [4.876, 6.126, 13.629], [2.757, 6.755, 16.01], [4.352, 1.031, 15.882], [4.26, -0.405, 21.307], [7.761, -0.406, 21.319], [6.017, 7.331, 21.894], [3.847, 8.321, 18.348], [4.262, 2.996, 19.244], [9.206, 9.07, 16.888], [2.41, 1.472, 17.705], [4.272, 8.517, 22.61], [0.71, 8.169, 18.233], [9.52, 0.926, 21.49], [0.642, 10.038, 17.475], [2.898, 2.344, 15.947], [4.113, -0.174, 17.489], [4.28, 4.889, 20.29], [4.178, 5.707, 18.387], [2.519, 0.93, 21.472], [8.223, 5.345, 18.344], [2.508, 6.424, 20.093], [9.298, 7.087, 18.128], [4.13, 0.441, 19.475], [6.017, 1.128, 17.881], [7.553, 8.08, 18.478], [2.516, 2.038, 19.716], [6.03, 3.903, 20.787], [1.633, 4.115, 15.633], [0.759, -0.408, 21.317], [6.01, 6.423, 20.088], [4.269, 6.076, 22.031], [8.377, 7.04, 14.346], [0.765, 8.512, 22.619], [4.25, 3.786, 15.457], [7.416, 10.056, 17.604], [7.759, 8.516, 22.619], [4.527, 7.216, 9.744], [2.529, 3.9, 20.789], [0.77, 6.072, 22.037], [7.782, 2.873, 19.295], [7.785, 4.887, 20.29], [0.726, 2.984, 19.249], [5.736, 9.17, 17.096], [7.876, 0.886, 15.982], [6.018, 8.996, 20.758], [6.637, 5.968, 14.649], [2.324, 9.634, 16.549], [3.181, 5.312, 14.753], [9.052, 9.121, 14.672], [5.98, 2.02, 19.711], [2.516, 7.326, 21.899], [2.364, 6.61, 13.191], [6.234, 8.485, 12.317], [0.719, 0.325, 19.421], [9.522, 6.42, 20.092], [9.513, 8.99, 20.773], [2.414, 6.906, 18.039], [3.385, 8.715, 12.121], [2.319, 8.563, 14.425], [10.182, 4.112, 17.129], [6.165, 2.466, 15.75], [8.941, 9.458, 12.698], [9.628, 2.772, 15.246], [7.076, 9.384, 14.633], [10.076, 3.435, 10.221]]}, "run_times": ["melt and quench of 2 cells with the learned potential PET-MAD, 64 runs (152 atoms): 1,801 to 5,402 s each on 4 vCPUs (AMD EPYC, Intel Xeon).", "r²SCAN relaxation, 128 runs (152 atoms): 85 to 883 s each on 16 vCPUs (AMD EPYC, Intel Xeon).", "HSE06 single point, 4 runs (152 atoms): 352 to 643 s each on 16 vCPUs (AMD EPYC, Intel Xeon)."]}